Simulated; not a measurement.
{"formula": "MnCoRuGa", "space_group": "F-43m", "property": "orbital make-up of the electronic states", "method": {"name": "r²SCAN, with Löwdin's projections of the states", "program": "our DFT code", "known_error": "In our tests on 61 crystals, our DFT code and VASP agreed within 0.05 eV on a centre and 1 point on a share nine times in ten, but another choice of orbitals often changes a share by 10 to 60% of itself, and typically moves a centre by 0.1 eV, or by 0.3 for an early metal's d and 0.7 for a metal's p."}, "notes": ["Our DFT code projects the states on free atoms' orbitals, made orthogonal by Löwdin's method, and our own script averages over energy, so counts and shares are approximate.", "A shell's centre is the mean energy of the middle 80% of its filled states, over all its element's atoms, and its marks are the means around their 10% and 90% points. Its count includes its share of the bonds, so a formally empty shell has one too.", "Energies are from the Fermi level, and states are counted down to −12 eV, or −17 for Ga 4s and Ga 4p. A shell may have gaps between its marks, so its centre is a mean and needn't be a level. Weight in a distant band can pull a mark far out, and the centre too.", "Densities of states are of both spins, and are converged to about 5%, except beside narrow peaks and in dips. Those at the Fermi level are averaged over about 0.1 eV, so beside a steep edge they take in its tail.", "The rest of the states lies in shells that aren't named, such as most elements' outer s, or in no orbital, as between the atoms. Most metals' empty p shells aren't projected on, so their neighbours' counts and shares take in part of that weight.", "The remaining notes are on the crystal's structure and ground state.", "r²SCAN puts the magnetic metals Cr, Fe and Co too low in energy beside many of their compounds, so one that has been made can seem unstable, most of all where that element is among its competing phases.", "r²SCAN can give a metal moments that are too large, or that the real one lacks, and can choose the wrong order."], "caution": "The crystal's structure or ground state is in some doubt; see the notes after the results.", "values": {"filled_shells": {"Mn 3d": {"electrons_per_atom": 5.6, "centre_eV": -2.54, "lower_mark_eV": -4.4, "upper_mark_eV": -0.9}, "Co 3d": {"electrons_per_atom": 7.9, "centre_eV": -1.83, "lower_mark_eV": -3.8, "upper_mark_eV": -0.5}, "Ru 4d": {"electrons_per_atom": 7.5, "centre_eV": -2.46, "lower_mark_eV": -4.8, "upper_mark_eV": -0.7}, "Ga 4s": {"electrons_per_atom": 1.2, "centre_eV": -7.35, "lower_mark_eV": -9.0, "upper_mark_eV": -2.6}, "Ga 4p": {"electrons_per_atom": 2.5, "centre_eV": -3.66, "lower_mark_eV": -5.9, "upper_mark_eV": -1.0}}, "states_at_the_fermi_level_per_eV_per_atom": 0.43, "mean_states_per_eV_per_atom_in_ranges_from_the_fermi_level": {"−1.5 to 0 eV": 1.32, "−0.3 to 0 eV": 0.68, "0 to 0.3 eV": 0.29, "0 to 1.5 eV": 0.44}, "shares_at_the_fermi_level_percent": {"Ru 4d": 34, "Co 3d": 30, "Mn 3d": 23, "Ga 4p": 8, "Ga 4s": 1, "the rest": 4}, "states_at_the_fermi_level_per_eV_per_atom_of_its_element": {"Mn 3d": 0.39, "Co 3d": 0.51, "Ru 4d": 0.58, "Ga 4s": 0.021, "Ga 4p": 0.13}}, "structure": {"cell": {"a": 5.878}, "sites": [["Mn", "4a", 0, 0, 0], ["Co", "4c", 0.25, 0.25, 0.25], ["Ru", "4d", 0.75, 0.75, 0.75], ["Ga", "4b", 0.5, 0.5, 0.5]], "relaxed_in": "r²SCAN", "starting_structure": "a calculated one from the Open Quantum Materials Database"}, "ground_state": {"method": "r²SCAN", "program": "our DFT code", "energy_above_hull_meV_per_atom": 23, "magnetic_order": "antiferromagnetic"}, "notes_on_the_results": {"notes": ["Within 1.5 eV of the Fermi level the density of states, per eV and atom and averaged over about 0.1 eV, is highest (2.03) at −1.15 eV. It stays above half of that from −2.12 to −0.43 eV, which reaches beyond those 1.5 eV. Within 1.5 eV of the Fermi level it is lowest (0.29) at +0.15 eV.", "The remaining notes are on the crystal's structure and ground state.", "In its magnetic order, a distortion strains the crystal by up to 1.0% and shifts atoms by up to 0.04 Å, which is averaged out in the structure that is given."]}, "run_times": {"this_property": ["Our DFT code, r²SCAN single point with density of states (8 atoms, 10×10×10 k-mesh, 19×19×19 k-mesh for the density of states, spin-polarised): 64 s on 16 vCPUs (AMD EPYC)."]}}